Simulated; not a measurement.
{"material": "amorphous Ge₃₃Te₃₅Se₃₂", "family": "infrared chalcogenide glasses", "design": {"base": "Se", "second": "Ge", "second_percent": 33, "third": "Te", "third_percent": 35, "fourth": null, "fourth_percent": 0}, "nominal_atomic_percent": {"Ge": 33.0, "Se": 32.0, "Te": 35.0}, "method": "One cell of this glass, which learned potentials quenched from the melt and DFT then relaxed. One cell's values scatter about the glass's. The melts were cooled under a load, which was chosen to bring six trial glasses near their measured densities. So fast a quench leaves more disorder than a real glass has, and the composition may really crystallise or unmix. The cells were relaxed in r²SCAN+rVV10 at one k-point, without spin, first by VASP and then more tightly by our DFT code, which moved this cell's atoms by up to 1.27 Å. The density, the neighbours, the spectrum and HSE06's levels are our DFT code's, of the cells as it left them. The moduli, the formation energy and any dielectric constant are VASP's, of the cells as VASP had left them. A cell counts as relaxed if no force is over 0.15 eV/Å. A learned potential proposes how the ions follow a strain or a field, and directions in which it slides are pinned. That can leave one cell's modulus a fifth too high. The moduli are Voigt's averages, an upper bound. Neighbours are counted within 0.4 Å of the sum of their covalent radii but not across four-membered rings, and their means are over the atoms. The mean bond length averages each kind of bond's median. The formation energy is from the elements' crystals and molecules, whose runs had their own cutoff and k-meshes, with no correction. The electrons' responses are plain r²SCAN's. The spectrum is our DFT code's, of independent electrons on a 2×2×2 mesh, with the empty bands raised by HSE06's shift. Tauc's line is fitted where α is 100,000 to 400,000 per cm. The index is at 1550 nm, from that spectrum alone. The index leaves out the defects' absorption, below the Tauc gap or under 0.25 eV in r²SCAN. From that cut up to the foot of the range of Tauc's fit, or to 0.2 eV above the cut if that is higher, ε₂ is capped by a curve of Tauc's form, (1 − cut/E)², which is scaled to meet the spectrum there, so that ε₂ falls to zero with no step. That shape is a choice. The cut, and the share of ε₂ that the cap keeps, are the whole glass's. A nearly gapless cell's index can be a fifth from the others'. In plain r²SCAN this cell's gap is 0.69 eV at Γ, but 0.64 eV on the spectrum's mesh, so a gap at Γ overstates its band gap.", "check_against_measurements": {"summary": "Against measurements on chalcogenide films and glasses, this method's mean error, and its root-mean-square error in a change, were: density 3% low and 4% (32 cases, and 1 with no value); Young's modulus 14% low and 20% (32 cases); index 7% high and 11% (18 cases); dielectric constant κ 4% high and 24% (8 cases, and 2 with no value); Tauc gap 22% low and 29% (27 cases). Over amorphous materials of all sorts, they were 1% high and 2% for 50 bond lengths, and 1% high and 13% for 53 coordination numbers. Between like materials the Tauc gap did no better than predicting no change. There were too few cases to judge dielectric constant κ. No formation energy or thermal conductivity was compared. The check didn't have the cap on the spectrum, or our DFT code's relaxation, spectra and levels, so the errors with those are untested.", "properties": {"density": {"bar": "met", "least_change_taken_as_resolved": "10%"}, "Young's modulus": {"bar": "missed, with an error in a change of 20%, against a bar of 13% and 44% for predicting no change", "least_change_taken_as_resolved": "22%"}, "refractive index": {"bar": "missed, with an error in a change of 11%, against a bar of 3.5% and 22% for predicting no change", "least_change_taken_as_resolved": "13%"}, "mean bond length": {"bar": "missed, with an error in a change of 2.7% among films, against a bar of 2% and 22% for predicting no change", "least_change_taken_as_resolved": "4%"}, "mean coordination number": {"bar": "missed, with an error in a change of 13% (15% among films), against a bar of 10% and 69% for predicting no change", "least_change_taken_as_resolved": "17%"}}, "failed": {"Tauc gap, between like materials": "an error in a change of 29%, against a bar of 9% and 24% for predicting no change"}}, "atoms_in_the_cell": {"Ge": 33, "Se": 32, "Te": 35}, "density_g_per_cm3": 4.787, "youngs_modulus_gpa": null, "mean_coordination": 2.66, "mean_bond_length_angstrom": 2.518, "formation_energy_ev_per_atom": -0.054, "refractive_index": 3.194, "tauc_gap_ev": 0.866, "bulk_modulus_gpa": null, "shear_modulus_gpa": null, "hse06_gap_between_levels_at_gamma_ev": 1.079, "failures": ["It gave no response to a field. As VASP had left it, its ε∞ was very uneven or far too large, as a level in the gap can make it, and is left out."], "structure_from_the_learned_potential": {"cubic_cell_side_angstrom": 14.743, "positions_angstrom": {"Ge": [[4.429, 10.324, 13.472], [11.778, 0.324, 4.537], [10.931, 4.628, 0.722], [12.26, 6.4, 5.576], [2.732, 11.284, 8.845], [8.063, 8.406, 12.33], [11.082, 10.597, 10.277], [11.232, 0.829, 0.949], [8.879, 4.699, 11.806], [8.424, 12.405, 8.494], [7.553, 12.14, 12.17], [3.404, 4.794, 3.664], [8.068, 1.7, 11.028], [3.243, 8.258, 6.829], [1.283, 9.374, 14.646], [4.792, 1.966, 8.941], [4.989, 5.097, 7.077], [9.319, 1.863, 2.228], [14.499, 12.804, 14.126], [0.835, 0.648, 11.744], [2.862, 11.301, 5.194], [12.415, 10.106, 1.164], [2.593, 2.967, 1.022], [8.371, 10.868, 0.06], [4.182, 8.807, 2.446], [1.21, 13.072, 10.857], [7.727, 14.364, 0.012], [5.574, 8.407, 5.82], [2.808, 5.939, 14.634], [2.643, 14.409, 2.827], [4.952, 1.26, 5.813], [2.95, 1.945, 12.248], [13.734, 12.648, 3.029]], "Se": [[11.588, 2.743, 14.236], [11.988, 3.767, 8.25], [4.416, 11.01, 3.362], [6.668, 12.921, 9.987], [6.208, 9.758, 11.715], [4.753, 0.904, 11.06], [5.332, 7.154, 3.743], [14.582, 0.417, 13.895], [14.072, 6.716, 7.11], [5.649, 9.042, 0.585], [9.341, 4.27, 2.412], [7.169, 1.543, 1.262], [2.772, 5.884, 6.685], [5.306, 4.266, 9.245], [10.15, 3.152, 10.649], [11.841, 12.714, 4.59], [4.472, 4.463, 1.343], [14.456, 11.666, 12.044], [3.451, 12.279, 10.881], [1.565, 9.34, 5.536], [13.75, 10.103, 3.107], [0.87, 4.43, 0.411], [9.423, 10.221, 8.65], [4.274, 11.747, 7.101], [2.601, 8.678, 12.827], [12.933, 1.215, 2.673], [8.84, 12.785, 1.445], [10.007, 5.986, 13.632], [6.559, 6.823, 7.288], [3.525, 1.2, 14.451], [7.109, 3.447, 12.612], [0.68, 12.506, 8.605]], "Te": [[12.087, 12.582, 0.351], [11.951, 13.086, 10.379], [9.337, 14.685, 12.757], [7.784, 9.845, 5.488], [5.606, 13.243, 13.771], [10.27, 14.245, 8.511], [12.835, 6.742, 9.341], [9.333, 1.166, 4.751], [7.645, 7.001, 14.522], [7.522, 12.532, 6.051], [13.83, 1.74, 10.19], [13.982, 3.364, 6.709], [1.787, 11.831, 0.696], [8.972, 6.974, 4.594], [6.826, 1.033, 7.614], [13.598, 8.823, 13.93], [10.315, 9.834, 12.741], [10.017, 9.125, 1.466], [13.483, 0.668, 6.494], [1.23, 13.298, 4.906], [5.636, 3.699, 4.89], [1.895, 2.238, 3.428], [13.891, 3.814, 12.023], [11.252, 8.548, 4.485], [12.77, 6.281, 1.552], [5.103, 14.33, 3.897], [3.319, 4.547, 12.092], [13.44, 4.847, 3.822], [8.541, 6.822, 10.343], [2.819, 1.52, 7.283], [13.343, 9.458, 9.669], [2.728, 8.728, 9.32], [0.93, 5.5, 10.827], [1.804, 7.839, 2.019], [10.201, 5.248, 6.648]]}}, "structure_relaxed_by_dft": {"cubic_cell_side_angstrom": 14.824, "positions_angstrom": {"Ge": [[4.305, 10.546, 13.413], [11.858, 0.307, 4.13], [10.892, 5.207, 0.795], [12.194, 6.506, 5.871], [2.869, 11.063, 8.808], [8.036, 8.656, 12.482], [11.172, 10.747, 10.553], [11.01, 1.62, 0.782], [8.846, 4.965, 12.176], [8.672, 12.617, 8.564], [7.652, 12.189, 11.695], [3.413, 4.955, 3.533], [8.168, 1.854, 11.897], [3.07, 7.977, 6.738], [1.286, 9.334, 14.632], [4.807, 1.881, 8.901], [4.888, 4.985, 6.994], [9.161, 2.315, 2.246], [14.682, 12.781, 14.027], [1.135, 0.459, 11.715], [2.737, 11.043, 5.191], [12.583, 10.177, 1.184], [2.538, 2.689, 1.03], [8.469, 10.947, 0.437], [4.078, 8.621, 2.32], [1.468, 12.968, 10.88], [7.986, 14.398, 0.26], [5.335, 8.4, 5.689], [2.416, 5.647, 14.562], [2.861, 14.14, 2.839], [4.977, 1.153, 5.731], [3.139, 1.774, 12.311], [14.028, 12.752, 2.816]], "Se": [[11.793, 3.437, 14.35], [11.612, 3.689, 8.177], [4.273, 10.767, 3.354], [6.552, 12.914, 9.578], [6.243, 10.032, 11.697], [4.943, 0.836, 11.03], [5.2, 6.924, 3.601], [14.647, 0.313, 13.697], [14.051, 6.545, 7.406], [5.653, 9.362, 0.627], [9.128, 4.7, 2.308], [7.118, 1.523, 1.342], [2.609, 5.61, 6.603], [5.16, 4.209, 9.198], [9.918, 3.332, 10.907], [11.97, 12.782, 4.21], [4.262, 4.426, 1.16], [14.746, 11.56, 11.995], [3.673, 12.065, 10.837], [1.308, 9.224, 5.652], [14.067, 10.259, 3.009], [0.695, 3.933, 0.34], [9.373, 10.378, 9.085], [4.31, 11.52, 6.973], [2.741, 8.649, 12.895], [12.895, 1.125, 2.126], [9.031, 12.9, 1.771], [10.085, 6.444, 13.705], [6.378, 6.781, 7.159], [3.646, 1.016, 14.528], [7.251, 3.714, 13.303], [0.911, 12.45, 8.616]], "Te": [[12.316, 12.578, 0.211], [12.276, 13.126, 10.476], [10.007, 0.285, 13.559], [7.508, 10.372, 5.652], [6.097, 13.445, 13.624], [10.062, 14.538, 9.627], [12.873, 6.796, 9.637], [9.64, 1.551, 4.667], [7.48, 7.458, 14.745], [8.885, 12.745, 6.001], [14.733, 1.491, 9.69], [13.708, 3.245, 6.809], [1.85, 11.818, 0.62], [8.97, 7.915, 5.113], [6.858, 1.075, 7.517], [13.631, 8.833, 13.979], [10.285, 10.06, 12.991], [10.184, 9.297, 1.695], [13.412, 0.58, 6.178], [1.273, 13.143, 4.866], [5.573, 3.623, 4.796], [1.912, 1.794, 3.363], [13.954, 3.452, 11.476], [11.548, 8.87, 5.048], [12.866, 6.556, 1.837], [5.276, 14.092, 4.076], [3.262, 4.381, 12.135], [13.233, 4.92, 4.022], [8.25, 6.918, 10.576], [2.861, 1.33, 7.238], [13.345, 9.517, 9.705], [2.701, 8.522, 9.27], [0.792, 5.532, 11.014], [1.688, 7.748, 1.92], [10.065, 5.492, 6.947]]}}, "structure_as_vasp_had_left_it": {"cubic_cell_side_angstrom": 14.751, "positions_angstrom": {"Ge": [[4.347, 10.304, 13.464], [11.709, 0.337, 4.515], [10.932, 4.64, 0.775], [12.269, 6.242, 5.643], [2.714, 11.323, 8.8], [8.037, 8.38, 12.322], [11.05, 10.623, 10.282], [11.096, 0.854, 0.916], [8.891, 4.657, 11.854], [8.375, 12.371, 8.413], [7.484, 12.023, 11.86], [3.608, 5.03, 3.698], [8.139, 1.617, 11.187], [3.14, 8.216, 6.803], [1.194, 9.383, 14.661], [4.885, 2.015, 9.005], [5.1, 5.178, 7.157], [9.19, 1.825, 2.203], [14.543, 12.857, 14.118], [0.941, 0.703, 11.825], [2.778, 11.238, 5.129], [12.371, 10.222, 1.208], [2.702, 2.984, 1.117], [8.327, 10.79, 0.179], [4.127, 8.774, 2.393], [1.261, 13.149, 10.901], [7.749, 14.267, 0.009], [5.462, 8.527, 5.852], [2.868, 5.963, 14.634], [2.679, 14.392, 2.813], [5.058, 1.367, 5.806], [3.04, 1.993, 12.311], [13.701, 12.762, 2.996]], "Se": [[11.463, 2.755, 14.211], [12.129, 3.762, 8.328], [4.375, 10.951, 3.337], [6.467, 12.779, 9.741], [6.159, 9.73, 11.661], [4.805, 0.892, 11.089], [5.311, 7.163, 3.751], [14.643, 0.465, 13.964], [14.117, 6.659, 7.13], [5.66, 9.053, 0.577], [9.399, 4.218, 2.508], [7.103, 1.504, 1.138], [2.816, 5.825, 6.738], [5.484, 4.313, 9.302], [10.101, 3.099, 10.63], [11.798, 12.732, 4.539], [4.587, 4.519, 1.379], [14.467, 11.727, 12.034], [3.449, 12.193, 10.892], [1.435, 9.329, 5.543], [13.814, 10.248, 3.056], [0.964, 4.392, 0.458], [9.325, 10.197, 8.723], [4.233, 11.73, 7.009], [2.516, 8.615, 12.866], [12.797, 1.261, 2.594], [8.797, 12.741, 1.534], [10.05, 5.982, 13.631], [6.54, 7.023, 7.35], [3.648, 1.242, 14.513], [7.109, 3.417, 12.656], [0.742, 12.674, 8.61]], "Te": [[12.09, 12.662, 0.257], [11.907, 13.109, 10.391], [9.545, 14.665, 12.946], [7.738, 9.835, 5.293], [5.697, 13.207, 13.607], [10.159, 14.267, 8.563], [12.922, 6.772, 9.381], [9.219, 1.066, 4.702], [7.681, 6.973, 14.521], [7.592, 12.488, 5.919], [13.915, 1.713, 10.243], [14.077, 3.328, 6.729], [1.815, 11.843, 0.687], [9.067, 6.849, 4.481], [6.9, 1.072, 7.646], [13.485, 8.913, 13.956], [10.253, 9.846, 12.742], [10.012, 9.239, 1.623], [13.455, 0.669, 6.431], [1.182, 13.267, 4.865], [5.81, 3.829, 4.957], [1.92, 2.156, 3.444], [13.865, 3.858, 12.006], [11.271, 8.443, 4.744], [12.801, 6.269, 1.566], [5.131, 14.401, 3.917], [3.303, 4.58, 12.088], [13.484, 4.795, 3.827], [8.527, 6.757, 10.353], [2.942, 1.659, 7.293], [13.321, 9.532, 9.559], [2.65, 8.758, 9.274], [0.832, 5.6, 10.833], [1.74, 7.827, 2.022], [10.283, 4.982, 6.719]]}}, "notes_on_the_results": {"why_null": "Values of youngs_modulus_gpa, bulk_modulus_gpa and shear_modulus_gpa that aren't known to be sound are left out."}, "run_times": ["melt and quench on a learned NEP in LAMMPS, and an anneal on PET-MAD-S 1.6, 6 runs (100 atoms): 703 to 890 s each on 4 vCPUs (AMD EPYC, Intel Xeon).", "r²SCAN+rVV10 relaxation in our DFT code, 6 runs (100 atoms): 122 to 560 s each on 8 vCPUs (AMD EPYC, Intel Xeon).", "r²SCAN optical spectrum and HSE06 levels in our DFT code, 6 runs (100 atoms): 126 to 404 s each on 16 vCPUs (AMD EPYC, Intel Xeon)."]}